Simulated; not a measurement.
{"formula": "NbIrSn", "space_group": "F-43m", "property": "spin–orbit splittings at the band edges", "method": {"name": "r²SCAN with spin–orbit coupling", "program": "dft", "known_error": "In our tests on 11 semiconductors with no atom heavier than tellurium, r²SCAN's split-off energies were typically 5% under the measured ones (in Carrier and Wei, arXiv:cond-mat/0403409), while its gaps are usually too narrow, and its spin splittings have had only one test against measurement (Sakano et al., arXiv:1205.3005)."}, "notes": ["The bands, and so the gap, were made self-consistent with spin–orbit coupling, with no atom moved.", "The remaining notes are on the crystal's structure and ground state.", "In an intermetallic compound, boride, carbide or silicide of a transition metal, the gap in r²SCAN can be too wide as well as too narrow."], "structure": {"cell": {"a": 6.202}, "sites": [["Nb", "4a", 0, 0, 0], ["Ir", "4c", 0.25, 0.25, 0.25], ["Sn", "4b", 0.5, 0.5, 0.5]], "relaxed_in": "r²SCAN", "starting_structure": "a calculated one from the Alexandria database"}, "values": {"r²SCAN_gap_without_the_coupling_eV": 0.87, "r²SCAN_gap_with_the_coupling_eV": 0.82, "valence_top_at": "L", "conduction_bottom_at": "X", "valence_spin_splitting_meV": 0, "valence_spin_splitting_coefficient_α_eV_Å": "under 0.05", "conduction_spin_splitting_meV": 0, "conduction_spin_splitting_coefficient_α_eV_Å": "under 0.05"}, "ground_state": {"method": "r²SCAN", "program": "dft", "energy_above_hull_meV_per_atom": 0, "magnetic_order": "none"}, "notes_on_the_results": {"notes": ["Without the coupling, neither edge is a threefold level that lies clear of the other bands, so no split-off energy is given.", "Spins at the valence edge: the band's two branches lie within 1 meV of each other. Near L they have no splitting that is linear in k, or one with a coefficient under 0.05 eV Å.", "Spins at the conduction edge: the band's two branches lie within 1 meV of each other. Near X they have no splitting that is linear in k, or one with a coefficient under 0.05 eV Å."]}, "run_times": {"this_property": ["r²SCAN+SOC single point with band energies (3 atoms, 6×6×6 k-mesh, with a search for the band edges over many further k-points): 9 s on 4 vCPUs (AMD EPYC)."]}}